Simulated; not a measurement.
{"step": "In–O + H₂ → In–H + H–O", "site": "one of the stack's own In–O bonds", "place": "3.3 Å into the amorphous In₃GaZn₂O₈ from interface 2, amorphous In₃GaZn₂O₈ over amorphous Al₂O₃", "stack": "amorphous Al₂O₃ on amorphous In₃GaZn₂O₈", "series": ["the reactions of one bond (at In22–O65, one of the stack's own In–O bonds) in a stack of amorphous Al₂O₃ on amorphous In₃GaZn₂O₈, by the reagent", "the step X–Y + H₂ → X–H + H–Y (X and Y are the bond's own atoms), at the bonds of one interface in a stack of amorphous Al₂O₃ on amorphous In₃GaZn₂O₈, at interface 2, amorphous In₃GaZn₂O₈ over amorphous Al₂O₃"], "model": "The clean cell has 270 atoms and is 11.0 × 11.0 Å in the plane. It repeats 15 Å of amorphous In₃GaZn₂O₈ and 12 Å of amorphous Al₂O₃, with no vacuum. The periodic stack has 15 Å of amorphous In₃GaZn₂O₈ and 12 Å of amorphous Al₂O₃, with two abrupt interfaces and no hydrogen. Both glasses were melted and quenched together, with walls to keep their cations from mixing, on the learned potential NEP89, and then annealed on the learned potential PET-MAD, while a restraint kept the layers from polarising along the normal. This one was chosen from 8 that r²SCAN relaxed, by their energies, gaps, built-in fields and odd coordinations. It was quenched as InGaZnO₄, and In then replaced half of the Ga, evenly in depth and on the sites with more neighbours. r²SCAN aged it by keeping whichever of 882 local disturbances lowered it, and relaxed its atoms and its period at a fixed area. The glass rearranged on that replacement, with atoms moving by up to 2.1 Å, so a site may have other neighbours than in the InGaZnO₄ stack. It is one model of many possible local structures.", "method": "Plane-wave PAW DFT in our DFT code, with waves that fade out about a cutoff of 510 eV and end at 561, the one k-point (¼, ¼, ¼) and 0.01 eV of Gaussian smearing. A model of springs sketched routes for this step, with its possible partners and the sides from which they meet. PET-MAD and another learned potential followed those, and proposed 2 routes. The meta-GGA r²SCAN took a single point at each one's top, and relaxed the ends of each, with all atoms free in a fixed lattice. It ran a climbing-image nudged elastic band of five inner images on 1 of them. The values in the screened hybrid HSE06, the double range-separated hybrid HISS, r²SCAN+rVV10 and the GGA RPBE are single points on r²SCAN's structures. The periodic images of each stage's fitted dipole are removed by this study's own model of layered dielectrics. Every functional's start, top and end were solved with a search for lower electronic states. This is one step at one site of one model, and another mechanism can be lower. The energies have no vibrations, tunnelling or temperature.", "known_errors": "Against 10 measured activation energies of H₂'s reaction with dangling bonds and of the H's loss, with zero-point terms, HSE06 was 0.35 eV off on average (16% of their size). That missed our marks, but beat predicting no change between like cases. The others' mean misses were: HISS 0.36 eV (17%), r²SCAN 0.39 eV (18%). At the Si and Ge of a channel, its barriers counted from H₂ in the gas were on average 0.33 eV too low (21%), and its energies to free an H atom 0.48 eV too high (18%). Some of the measured barriers count from H₂ dissolved in the oxide, which could move that first error by 0.1 eV (6%) either way. Those are all in Si, SiGe, SiC or SiO₂, and no other material's, passivant's or step's energy was checked. In 162 cases drawn at random, a wider search from another seed found a top over 0.1 eV lower in r²SCAN for 11, by up to 1.05 eV (65% of its barrier). In 124 cases, VASP's r²SCAN barrier on the same structures differed by 0.01 eV on average (0.9%).", "notes": ["In r²SCAN no part of the molecule ends on the bond's own In22.", "In r²SCAN the program warned that an end may lie above its minimum, which would make the barrier from it too low.", "In r²SCAN the path passes a well of at least 1.20 eV, so it is more than one step, and only one of its tops was climbed.", "In r²SCAN the path dips at least 0.57 eV under its end on that side of the top, so the barrier from that dip is higher.", "The hybrids' values are single points on r²SCAN's path.", "In HSE06, HISS, r²SCAN, r²SCAN+rVV10 and RPBE the top has an electron in the stack's own bands, or on atoms further from the site. Its energy then may depend on this thin cell, so no barrier or reaction energy uses it."], "conventions": "The reaction energy is the end's less the start's. Each is this route's own local minimum, with the reactants or the products side by side, and their lowest form can lie well under it. Atoms keep their numbers in the clean stack, but for added ones and the site's own H, which follow those, and z runs across the layers. Each near atom is given in one periodic image, so a bond may cross the cell's edge. An IAO charge is an atom's charge in our DFT code's intrinsic atomic orbitals.", "bonds_in_r²SCAN": {"broken": ["Zn46–O136", "Zn60–O64", "O89–Al143", "H271–H272"], "formed": ["Ga15–O203", "In35–H271", "In37–O64", "Zn46–O77", "Zn46–O128", "Zn52–O126", "Zn60–H271", "O65–H272"]}, "reaction_energy_eV": {"HSE06": -0.01, "HISS": -0.02, "r²SCAN": 0.07, "r²SCAN+rVV10": 0.07, "RPBE": 0.24}, "eV over the neutral site alone and H₂ in the gas": {"start": {"HSE06": 0.6, "HISS": 0.58, "r²SCAN": 0.49, "r²SCAN+rVV10": 0.36, "RPBE": 0.88}, "end": {"HSE06": 0.59, "HISS": 0.56, "r²SCAN": 0.56, "r²SCAN+rVV10": 0.43, "RPBE": 1.12}}, "agreement_of_the_functionals": {"all_give_the_reaction_energy_one_sign": false}, "paths": {"r²SCAN": {"note": "These energies are of the electronic state that the band followed. With the atoms unmoved, the search for lower states lowered the top by 0.14 eV. Only the start, top and end were searched.", "distance_along_it_angstrom": [0.0, 3.34, 4.99, 6.96, 9.39, 11.79, 13.91], "uncorrected_energy_eV": [0.0, 1.93, -0.1, -0.5, 0.7, -0.03, 0.07], "lengths_angstrom": {"Ga15–O203": [2.7, 2.6, 2.8, 2.69, 2.74, 2.53, 2.21], "In22–O65": [2.26, 2.35, 3.01, 2.88, 2.55, 2.37, 2.44], "In22–H271": [2.82, 2.86, 2.41, 3.86, 2.94, 3.25, 2.22], "In35–H271": [3.26, 2.73, 2.6, 3.64, 2.38, 2.55, 2.01], "In37–O64": [2.86, 2.88, 2.97, 2.95, 2.9, 3.01, 2.23], "Zn46–O77": [2.68, 2.08, 2.03, 2.02, 2.09, 2.15, 2.12], "Zn46–O128": [3.13, 2.04, 1.94, 1.92, 2.01, 2.06, 2.06], "Zn46–O136": [2.21, 3.17, 3.38, 3.36, 3.25, 3.1, 3.13], "Zn52–O126": [3.28, 3.43, 3.6, 3.57, 3.57, 3.2, 2.15], "Zn60–O64": [2.05, 2.04, 2.03, 2.03, 2.05, 2.03, 2.92], "Zn60–H271": [5.49, 4.61, 4.23, 5.31, 3.69, 2.25, 1.74], "O65–H272": [3.26, 2.21, 1.73, 1.94, 0.98, 0.97, 0.97], "O89–Al143": [2.2, 2.29, 2.33, 2.26, 2.65, 2.55, 2.53], "H271–H272": [0.74, 1.35, 1.83, 2.1, 1.58, 3.0, 3.03]}}}, "hydrogen's_vibrations_in_r²SCAN": {"moving_atoms_with_all_others_held": ["H271", "H272"], "harmonic_modes_per_cm": {"start": [288, 414, 464, 541, 674, 4348], "top": ["1155i", 393, 723, 949, 1054, 2730], "end": [605, 634, 746, 1083, 1311, 3637]}, "zero_point_energy_to_add_eV": {"barrier": {"H": -0.055, "D": -0.039}, "reverse_barrier": {"H": -0.134, "D": -0.095}, "reaction_energy": {"H": 0.08, "D": 0.057}}}, "electrons_in_HSE06": {"gap of amorphous In₃GaZn₂O₈, eV": 2.26, "start": {"iao_charges": {"H271": 0.0, "H272": 0.04, "In22": 1.18, "O65": -0.98}}, "top": {"iao_charges": {"H271": 0.31, "H272": 0.02, "In22": 1.18, "O65": -0.84}, "hirshfeld_spins": {"H272": 0.31, "O114": 0.21, "H271": 0.07, "O65": 0.06}}, "end": {"iao_charges": {"H271": -0.34, "H272": 0.36, "In22": 1.18, "O65": -0.86}}}, "ends_in_r²SCAN": {"start": [{"atom": "H271", "bonds_angstrom": {"H272": 0.743}}, {"atom": "H272", "bonds_angstrom": {"H271": 0.743}}, {"atom": "In22", "bonds_angstrom": {"O231": 2.111, "O203": 2.179, "O64": 2.197, "O65": 2.26, "O131": 2.268, "O77": 2.278}}, {"atom": "O65", "bonds_angstrom": {"Zn46": 1.959, "In19": 2.122, "In22": 2.26}, "bond_angles_degrees": [100.2, 101.6, 108.6]}], "end": [{"atom": "H271", "bonds_angstrom": {"Zn60": 1.744, "In35": 2.01}, "bond_angles_degrees": [102.9]}, {"atom": "H272", "bonds_angstrom": {"O65": 0.965}}, {"atom": "In22", "bonds_angstrom": {"O231": 2.082, "O64": 2.168, "O203": 2.226, "O131": 2.301, "O77": 2.324, "O65": 2.437}}, {"atom": "O65", "bonds_angstrom": {"H272": 0.965, "Zn46": 2.027, "In19": 2.201, "In22": 2.437}, "bond_angles_degrees": [97.5, 100.3, 101.2, 107.9, 119.4, 126.5]}]}, "near_atoms_in_r²SCAN_angstrom": {"start": {"H272": [0.46, -1.36, 0.84], "H271": [0.86, -0.85, 1.21], "O114": [1.26, 0.19, -1.16], "Al181": [0.21, -1.08, -1.73], "O65": [-0.44, 1.77, 1.13], "O135": [-0.76, -2.14, -0.74], "Zn46": [0.64, 1.92, -0.5], "O231": [-0.26, -0.29, 3.2], "O109": [-3.04, 0.38, 0.43], "O77": [2.52, 1.19, 1.26], "In28": [3.09, -0.19, -0.26], "In35": [-2.04, 0.18, 2.28], "O136": [-1.15, 2.46, -1.68], "In22": [0.94, 1.42, 2.88], "Zn55": [-2.72, 2.04, -0.55], "O76": [3.19, -1.83, 1.06], "O121": [0.19, -3.66, 1.45], "In34": [0.07, -2.38, 3.29], "In19": [-0.98, 3.79, 1.47], "Zn48": [2.13, -3.56, 1.42], "O126": [-2.73, 2.12, 2.95], "O131": [0.85, 3.67, 2.61], "Al143": [-0.65, 4.28, -1.92], "O128": [2.87, 3.92, 0.39], "O96": [-0.34, 4.88, -0.17], "Ga15": [4.0, 1.79, 2.18], "O203": [2.53, 0.88, 4.26], "O89": [0.25, -4.7, -1.95], "O64": [0.06, 2.27, 4.7], "Zn60": [-1.98, 2.24, 4.73], "In37": [2.84, 2.76, 5.16], "Zn52": [-5.15, 0.2, 4.06], "O263": [-2.01, 1.02, 6.28], "O95": [-1.8, 4.11, 5.3]}, "top, those over 0.1 Å from the start": {"H272": [0.0, 0.0, 0.0], "H271": [-0.49, 1.16, 0.49], "O114": [1.21, 0.17, -0.95], "O65": [-0.14, 1.98, 0.97], "Zn46": [1.5, 2.37, -0.17], "O231": [-0.18, -0.35, 2.81], "O77": [2.58, 1.25, 1.21], "In28": [3.13, -0.28, -0.23], "In35": [-2.14, 0.04, 2.35], "O136": [-1.25, 2.51, -1.73], "O76": [3.11, -1.84, 1.12], "In19": [-1.03, 3.89, 1.48], "O126": [-2.62, 2.09, 2.9], "O128": [2.73, 3.91, 0.33], "O64": [0.08, 2.17, 4.72]}, "end, those over 0.1 Å from the start": {"H272": [-0.68, 1.28, 0.35], "H271": [-1.26, 1.65, 3.29], "O114": [1.29, 0.3, -1.06], "Al181": [0.23, -0.96, -1.65], "O65": [-0.22, 1.95, 0.86], "O135": [-0.77, -2.02, -0.67], "Zn46": [1.44, 2.25, -0.26], "O231": [-0.12, -0.47, 2.65], "O109": [-2.97, 0.43, 0.51], "In35": [-2.16, 0.05, 2.48], "O136": [-1.31, 2.48, -1.73], "In22": [0.9, 1.32, 2.93], "In34": [0.19, -2.45, 3.24], "In19": [-1.01, 3.92, 1.43], "Zn48": [2.16, -3.65, 1.39], "O126": [-3.63, 1.7, 3.15], "O131": [0.74, 3.59, 2.57], "Al143": [-0.75, 4.19, -1.92], "O128": [2.63, 3.85, 0.29], "O96": [-0.4, 4.92, -0.24], "Ga15": [3.9, 1.63, 2.4], "O203": [2.74, 0.79, 4.07], "O89": [0.28, -4.5, -1.89], "O64": [0.61, 2.3, 4.84], "Zn60": [-2.29, 2.03, 4.65], "Zn52": [-5.02, 0.29, 4.0], "O263": [-1.92, 0.91, 6.23], "O95": [-1.81, 3.83, 5.21]}}, "run_times": ["r²SCAN relaxation in our DFT code (270 atoms): 64 s on 16 vCPUs (AMD EPYC).", "r²SCAN single point with a search for lower states in our DFT code, 4 runs (270 to 272 atoms): 129 to 349 s each on 16 vCPUs (AMD EPYC, Intel Xeon).", "sketches of the reaction's routes from a model of springs: 7 s on 2 vCPUs (AMD EPYC).", "searches for saddles and their ends with a learned potential, and not DFT (272 atoms): 167 s on one shared H100.", "r²SCAN single point in our DFT code, 2 runs (272 atoms): 44 to 48 s each on 16 vCPUs (AMD EPYC).", "r²SCAN relaxation of a reaction's end in our DFT code, 6 runs (272 atoms): 70 to 311 s each on 16 vCPUs (Intel Xeon).", "search of the reaction's routes with the learned potential PET-MAD (272 atoms): 1,082 s on 16 vCPUs (AMD EPYC).", "r²SCAN elastic band in our DFT code (272 atoms): 2,205 s on 16 vCPUs (AMD EPYC).", "HSE06 single point with a search for lower states in our DFT code, 3 runs (272 atoms): 35 to 49 s each on one H200.", "HSE06 single point with a search for lower states in our DFT code (270 atoms): 38 s on one H100.", "HISS single point with a search for lower states in our DFT code, 4 runs (270 to 272 atoms): 51 to 70 s each on one H200.", "RPBE single point with a search for lower states in our DFT code, 4 runs (270 to 272 atoms): 107 to 342 s each on 16 vCPUs (AMD EPYC, Intel Xeon).", "r²SCAN+rVV10 single point with a search for lower states in our DFT code, 4 runs (270 to 272 atoms): 120 to 297 s each on 16 vCPUs (AMD EPYC).", "r²SCAN displacements of hydrogen in our DFT code, 3 runs (272 atoms): 271 to 663 s each on 16 vCPUs (AMD EPYC, Intel Xeon)."]}